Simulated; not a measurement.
{"formula": "BaCaSnSb2", "space_group": "Cmc2_1", "property": "electronic permittivity and Born charges", "method": {"name": "HSE06 perturbation theory, with the ions held, on the structure from r²SCAN+rVV10", "program": "dft", "known_error": "In our tests of HSE06 on 19 crystals without moments, the electronic permittivity was typically 2% from the measured one, and at worst 35% too low."}, "notes": ["The structure's stability wasn't tested in HSE06.", "The remaining notes are on the crystal's structure and ground state.", "The ground state's two gaps alone don't show whether spin–orbit coupling has inverted the bands.", "With spin–orbit coupling a gap in r²SCAN+rVV10 is usually too narrow, unless the bands are inverted, so it needn't be nearer the real one than the gap without."], "caution": "Some of these results are doubtful; see the notes after them.", "structure": {"cell": {"a": 4.923, "b": 20.054, "c": 7.078}, "sites": [["Ba", "4a", 0, 0.2084, 0], ["Ca", "4a", 0, 0.4261, 0.107], ["Sn", "4a", 0, 0.0443, 0.2737], ["Sb", "4a", 0, 0.1671, 0.5112], ["Sb", "4a", 0, 0.4176, 0.5556]], "relaxed_in": "r²SCAN+rVV10", "starting_structure": "a calculated one from the Open Quantum Materials Database"}, "values": {"electronic_permittivity": null, "refractive_index": null, "principal_refractive_indices": null, "birefringence": null, "reflectance_below_the_gap": null, "electronic_polarisability_Å3_per_formula_unit": null, "electronic_permittivity_tensor": null, "born_charges_e": null}, "ground_state": {"method": "r²SCAN+rVV10", "program": "dft", "energy_above_hull_meV_per_atom": 62, "magnetic_order": "none"}, "notes_on_the_results": {"notes": ["The numbers that follow are only as calculated, and are too unsure to count as results. The response to a field didn't converge with the k-points of our usual mesh, and no finer one was run.", "Electronic permittivity ε∞, with the ions held: 23.90 along a, 11.23 along b and 13.31 along c, with a mean of 16.15. Well below the gap and above the vibrations, the mean gives a refractive index of 4.019, and the birefringence is 1.538.", "Born charges in e, as means over directions: Ba +2.89 (principal values +2.28, +2.60 and +3.78), Ca +2.53 (principal values +1.36, +3.04 and +3.20), Sn +2.04 (principal values +0.51, +0.76 and +4.86), Sb1 −3.47 (principal values −4.27, −3.12 and −3.01), Sb2 −4.00 (principal values −7.55, −2.48 and −1.96).", "Where the gap without exact exchange is narrow or closed, as it is here, HSE06's electronic permittivity can be far off.", "Spin–orbit coupling more than halves the gap in r²SCAN+rVV10, so these values, which leave it out, may be far off.", "The remaining notes are on the crystal's structure and ground state.", "In r²SCAN+rVV10, a gap as narrow as this crystal's is often half the real one, or less."]}, "run_times": {"this_property": ["HSE06 single point (10 atoms, 36 k-points): 56 s on 16 vCPUs (Intel Xeon).", "HSE06 DFPT permittivity and Born charges with their ground state (10 atoms, 36 k-points): 19 min on 32 vCPUs (Intel Xeon).", "Together these used 11 vCPU-hours."]}}